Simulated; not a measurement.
{"formula": "BaCaSbI", "space_group": "R-3m", "property": "band gap", "method": {"name": "HSE06, without phonons or spin–orbit coupling, but for the values that name the coupling", "program": "dft", "known_error": "In our tests on 150 semiconductors to which it gave 1 to 4 eV, HSE06 missed the measured gap by 0.3 eV on average, and was up to about 1 eV too narrow in ionic ones."}, "notes": ["The change that spin–orbit coupling makes to the gap is from HSE06 made self-consistent with it.", "In our tests on 16 gaps under 4 eV, HSE06 with the coupling was 0.2 eV narrower than measured on average, and it can be 1 eV narrower in an ionic crystal.", "Coordinates of k are in the reciprocal axes of the conventional cell."], "structure": {"cell": {"a": 5.21, "c": 43.237}, "sites": [["Ba", "6c", 0, 0, 0.0962], ["Ca", "6c", 0, 0, 0.3068], ["Sb", "6c", 0, 0, 0.381], ["I", "6c", 0, 0, 0.1994]], "relaxed_in": "r²SCAN+rVV10", "starting_structure": "a calculated one from the Alexandria database"}, "values": {"band_gap_eV": 2.44, "gap_type": "indirect", "valence_top_at": "Γ", "conduction_bottom_at": "zone-boundary point k = (0, 0.5, 1)", "least_direct_gap_eV": 2.53, "least_direct_gap_at": "zone-boundary point k = (0, 0.5, 1)", "band_gap_with_spin_orbit_eV": 2.27, "least_direct_gap_with_spin_orbit_eV": 2.39}, "ground_state": {"method": "r²SCAN+rVV10", "program": "dft", "energy_above_hull_meV_per_atom": 41, "band_gap_eV": 2.11, "band_gap_with_spin_orbit_eV": 1.95, "magnetic_order": "none"}, "run_times": {"this_property": ["HSE06 single point with band energies, 2 runs (8 atoms): 6 s (16 k-points, bands at 1 k-point) and 42 s (49 k-points, bands at 3 k-points) on 16 vCPUs.", "HSE06+SOC single point with band energies (8 atoms, 16 k-points, bands at 1 k-point): 50 s on 16 vCPUs (Intel Xeon).", "Together these used 26 vCPU-minutes."]}}